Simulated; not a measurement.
{"formula": "NbCoGa2", "space_group": "P4/mmm", "property": "magnetic ground state among collinear orders", "method": {"name": "r²SCAN", "program": "dft", "known_error": "On metals of V to Ni other than oxides and halides in our tests, it told rightly whether a magnet has a net moment or is an antiferromagnet in 82 of 96, made strong magnets' net moments 14% too large on average, and gave moments to 13 of 22 that have no magnetic order. Its competing phases and elements may have used any of our builds. Put on one zero, their energies agreed within 0.13 meV per atom in nine of ten, but about one magnetic run in fifty ended in another state."}, "notes": ["The moments are spins alone, and a site's is that within a sphere whose radius is about 0.4 of its atom's shortest bond.", "r²SCAN puts the magnetic metals Cr, Fe and Co too low in energy beside many of their compounds, so one that has been made can seem unstable, most of all where that element is among its competing phases.", "Plain r²SCAN's moments in the antiferromagnetic metals that we tested were about right where the measured ones are large, but 1 to 2 μB too high where those are about 2 μB or less. Plain r²SCAN also gives moments, small or large, to many metals that have no magnetic order."], "caution": "Some of these results are doubtful; see the notes after them.", "structure": {"cell": {"a": 2.888, "c": 6.697}, "sites": [["Nb", "1a", 0, 0, 0], ["Co", "1b", 0, 0, 0.5], ["Ga", "2h", 0.5, 0.5, 0.2931]], "relaxed_in": "r²SCAN", "starting_structure": "a calculated one from the Alexandria database"}, "values": {"magnetic_order": "antiferromagnetic", "kind_of_order_is_decided_in_this_method": true, "net_moment_μB_per_formula_unit": 0.0, "site_moments_μB": {"Co": [0.89, -0.89]}, "list_of_orders": [{"order": "the ground state's order (spins opposed in none of the Co–Co pairs at 2.89 Å, none at 4.09 Å and all at 6.69 Å)", "energy_meV_per_magnetic_atom": -23}, {"order": "parallel spins", "energy_meV_per_magnetic_atom": 0}, {"order": "spins opposed in half of the Co–Co pairs at 2.89 Å, all at 4.09 Å and all at 6.69 Å", "energy_meV_per_magnetic_atom": 17.0}, {"order": "spins opposed in half of the Co–Co pairs at 2.89 Å, all at 4.09 Å and none at 6.69 Å", "energy_meV_per_magnetic_atom": 28}, {"order": "spins opposed in all of the Co–Co pairs at 2.89 Å, none at 4.09 Å and all at 6.69 Å (0.5 μB on Co)", "energy_meV_per_magnetic_atom": 95}]}, "ground_state": {"method": "r²SCAN", "program": "dft", "energy_above_hull_meV_per_atom": 91}, "notes_on_the_results": {"notes": ["By their coarse meshes of k-points, the list's energies can be several meV off.", "Spins are parallel out to 6.46 Å, and opposed in all of the Co–Co pairs at 6.70 Å and in all at 7.29 Å. The spins form alternating (001) layers, 6.7 Å apart.", "This is the lowest state found from eight collinear starts. The list's distances and energies, per Co, are from rougher runs with fewer k-points, on the structure relaxed from parallel spins. With the two compared states relaxed and with the full k-points, this state lies 21 meV per Co below parallel spins. The list leaves out further states, from +55 up."]}}